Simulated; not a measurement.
{"formula": "CoMnV4O12", "space_group": "P1", "property": "lattice thermal conductivity", "of": {"temperature_K": 300}, "method": {"name": "the phonons' Boltzmann equation with three-phonon, four-phonon and isotope scattering but none by spins, and wave-like tunnelling between branches, on forces from r²SCAN+U", "program": "The DFT code, phono3py 4.13 and FourPhonon 1.3, with our own scripts for the force constants", "known_error": "In our test of r²SCAN near 300 K on 44 crystals that are bonded in three dimensions, it lay typically 13% above single crystals' measured values and 50% above polycrystals', and one in ten was off by a factor of 2. None of those was a metal or a magnet, or held hydrogen."}, "notes": ["The crystal is taken as perfectly ordered, and any mixing of its elements on one kind of site, as in a solid solution, would usually lower the conductivity, and greatly if their masses differ widely.", "The conductivity is a mean over directions, for the perfect lattice as it is at 0 K, whether or not that survives to this temperature.", "The force constants were fitted to the forces in 296 randomly displaced supercells, with Born charges found by perturbation theory with PBEsol+U, on the crystal as relaxed in that, with a U of 3.32 eV on Co, 3.9 eV on Mn and 2.4 eV on V.", "The forces are those of the ferromagnetic state that was calculated, at 0 K. Heat that the spins carry is left out, and so is their scattering of phonons. That scattering would lower the lattice's part, above all where the spins are disordered. In our test at 300 K, MnF₂, MnO and MnTe, and NiO and Fe₂O₃ with a U, came out at 0.7 to 1.4 times their measured conductivities, but Cr₂O₃ at 3.4 times.", "The strongest bonds set the cubic forces' share, which says little of a loosely held atom.", "The carriers' medians are weighted by the heat that each mode carries, and that of the free path needn't be the product of the other two. These medians follow whichever modes still carry the heat, so more scattering can raise them.", "Branches are counted from the lowest at each wavevector.", "The phonons' mesh has 441 wavevectors, and a listed mode's share of the heat is that of all its equivalent wavevectors together. The modes nearest Γ also stand for the longer waves that the mesh misses, so their shares, and those of the lowest frequencies, depend on the mesh. The four-phonon rates are sampled at random, so the lifetime and share of a mode that is scattered mostly that way can be far off.", "Tunnelling between branches is in the conductivity, and is left out of the shares of the heat and of the medians.", "An element's sites are numbered in the order in which the structure lists them.", "The heat capacity and the diffusivity too are the vibrations' alone.", "Wavevectors q are in the reciprocal axes of the conventional cell.", "The remaining notes are on the crystal's structure and ground state.", "In our tests on oxides, the gap in r²SCAN with a U missed measured ones by 0.5 eV on average, and was about as often too wide as too narrow.", "r²SCAN+U can choose the wrong magnetic order, or give one to a crystal that really has none.", "With a U, an order of the d orbitals can distort a crystal far more than it really does."], "values": {"conductivity_W_per_m_K": 2.4, "conductivity_by_axis_W_per_m_K": {"a": 3.4, "b": 2.0, "c": 2.1}, "principal_conductivities_W_per_m_K": [1.9, 1.9, 3.4], "isotopically_pure_conductivity_W_per_m_K": 2.4, "conductivity_in_100_nm_grains_W_per_m_K": 2.1, "conductivity_by_axis_within_one_100_nm_grain_W_per_m_K": {"a": 3.1, "b": 1.8, "c": 1.8}, "frequency_below_which_heat_is_carried_in_100_nm_grains_cm-1": {"50%": 82, "90%": 695}, "percent_of_heat_by_the_lowest_three_branches_in_100_nm_grains": 48, "lattice_thermal_diffusivity_mm2_per_s": 1.1, "isochoric_heat_capacity_MJ_per_m3_K": 2.23, "heat_carriers": {"median_free_path_nm": 5.1, "median_speed_km_per_s": 2.5, "median_lifetime_ps": 2.3, "percent_of_heat_capacity_that_carries_half_the_heat": 2.4}, "frequency_below_which_heat_is_carried_cm-1": {"50%": 65, "90%": 570}, "percent_of_heat_by_frequency_cm-1": {"0 to 100": 62, "100 to 200": 19, "200 to 300": 5, "300 to 400": 2, "400 to 500": 0, "500 to 600": 2, "600 to 700": 1, "700 to 800": 5, "over 800": 4}, "percent_of_heat_by_branch": {"1": 17, "2": 25, "3": 13, "4": 3, "5": 4, "6": 2, "7 to 54": 36}, "modes_that_carry_the_most_heat": [{"branch": 2, "at": "q = (0, 1/7, 0)", "equivalent_wavevectors": 2, "frequency_cm-1": 22, "speed_km_per_s": 3.0, "lifetime_ps": 33, "percent_of_heat": 2.3}, {"branch": 2, "at": "q = (0, 0, 1/7)", "equivalent_wavevectors": 2, "frequency_cm-1": 21, "speed_km_per_s": 2.9, "lifetime_ps": 31, "percent_of_heat": 2.0}, {"branch": 2, "at": "q = (1/9, 0, 0)", "equivalent_wavevectors": 2, "frequency_cm-1": 20, "speed_km_per_s": 2.8, "lifetime_ps": 34, "percent_of_heat": 1.9}, {"branch": 3, "at": "q = (0, 0, 1/7)", "equivalent_wavevectors": 2, "frequency_cm-1": 38, "speed_km_per_s": 4.7, "lifetime_ps": 11, "percent_of_heat": 1.9}, {"branch": 1, "at": "q = (0, 1/7, 0)", "equivalent_wavevectors": 2, "frequency_cm-1": 19, "speed_km_per_s": 2.6, "lifetime_ps": 26, "percent_of_heat": 1.4}, {"branch": 3, "at": "q = (1/9, 0, 0)", "equivalent_wavevectors": 2, "frequency_cm-1": 36, "speed_km_per_s": 4.6, "lifetime_ps": 9.5, "percent_of_heat": 1.4}, {"branch": 1, "at": "q = (0, 0, 1/7)", "equivalent_wavevectors": 2, "frequency_cm-1": 19, "speed_km_per_s": 2.7, "lifetime_ps": 22, "percent_of_heat": 1.2}, {"branch": 2, "at": "q = (1/9, 1/7, 0)", "equivalent_wavevectors": 2, "frequency_cm-1": 27, "speed_km_per_s": 3.0, "lifetime_ps": 17, "percent_of_heat": 1.2}], "heat_capacity_weighted_anharmonic_linewidth_percent_of_frequency": 3.5, "cubic_forces_at_classical_thermal_displacements_percent_of_harmonic": 16, "four_phonon_percent_of_heat_carrying_phonons_scattering": 29, "tunnelling_percent_of_conductivity": 22}, "structure": {"cell": {"a": 5.811, "b": 6.754, "c": 6.766, "alpha": 83.77, "beta": 74.69, "gamma": 74.46}, "sites": [["Co", "1a", 0, 0, 0], ["Mn", "1a", 0.4983, 0.1739, 0.826], ["V", "1a", 0.0076, 0.8804, 0.5231], ["V", "1a", 0.4955, 0.2932, 0.299], ["V", "1a", 0.504, 0.7016, 0.7037], ["V", "1a", 0.99, 0.4761, 0.1225], ["O", "1a", 0.0271, 0.9981, 0.2952], ["O", "1a", 0.1014, 0.286, 0.954], ["O", "1a", 0.2002, 0.4391, 0.2785], ["O", "1a", 0.3021, 0.731, 0.5419], ["O", "1a", 0.381, 0.892, 0.8718], ["O", "1a", 0.474, 0.1716, 0.5248], ["O", "1a", 0.5255, 0.475, 0.8242], ["O", "1a", 0.6161, 0.1259, 0.1079], ["O", "1a", 0.6972, 0.4545, 0.271], ["O", "1a", 0.7994, 0.7225, 0.5608], ["O", "1a", 0.8984, 0.0475, 0.7138], ["O", "1a", 0.9659, 0.7053, 0.0066]], "relaxed_in": "r²SCAN+U (U = 2.3 eV on Co, 1.7 eV on Mn and 1 eV on V)", "starting_structure": "a calculated one from the Materials Project"}, "ground_state": {"method": "r²SCAN+U", "program": "dft", "energy_above_hull_meV_per_atom": 0, "magnetic_order": "ferromagnetic"}, "notes_on_the_results": {"notes": ["The direction of the lowest principal value lies 28° from the normal to a and c.", "The conductivity would be 40% higher without four-phonon scattering, and unchanged in the relaxation-time approximation.", "Our own correction for the longest sound waves, which phono3py's mesh samples poorly, gives 9% of the conductivity.", "The grains' walls are taken to scatter every phonon. The conductivity in grains includes 0.52 W/(m K) of tunnelling, which was calculated again with the walls' scattering added to the modes' widths. The values by axis within one grain include tunnelling.", "Tunnelling isn't calculated again for the mean values without four-phonon scattering and with one isotope of each element, but is held at 0.51 W/(m K).", "By the fitted force constants, the lowest optical mode at Γ is 74 cm⁻¹, with 57% of its kinetic energy on O (11% on O7 and 10% on O4) and 41% on V (11% on V3 and 10% on V1); and the lowest mode of the waves that double the cell, at q = (0, 1/2, 1/2), is 25 cm⁻¹, with 56% of its kinetic energy on O and 43% on V (11% on V4 and 11% on V1). Under 40 cm⁻¹ the fit can be off by tens of cm⁻¹, and can hide a weak instability. A mode can be low because its atoms are heavy, so these shares needn't show which atom is held most loosely.", "A separate calculation of its harmonic spectrum, by frozen waves, found no imaginary mode at its own wavevectors.", "The remaining notes are on the crystal's structure and ground state.", "The crystal's structure is within 0.1 Å of space group C2.", "The crystal's relaxation began in space group C2 with 18 atoms in the primitive cell, and didn't keep that symmetry."]}, "run_times": {"this_property": ["Drawing of randomly displaced supercells: 6 s on 4 vCPUs (AMD EPYC).", "r²SCAN+U single point, 300 runs (spin-polarised): from 21 s (54 atoms, 2×2×2 k-mesh) to 12 min (90 atoms, 6 k-points) on 16 vCPUs, summing to 9.2 h.", "PBEsol+U single point, 4 runs (18 atoms, spin-polarised): from 10 s (24 k-points, light settings) to 41 s (36 k-points) on 4 vCPUs (Intel Xeon 6975P-C), summing to 89 s.", "PBEsol+U search for the lowest filling of the orbitals, 2 runs (18 atoms, 12 k-points, spin-polarised, light settings): 23 s to 7.2 min each on 4 vCPUs (Intel Xeon).", "PBEsol+U relaxation (18 atoms, 36 k-points, spin-polarised, 7 steps): 5.3 min on 4 vCPUs (AMD EPYC 7571).", "PBEsol+U relaxation (18 atoms, 175 k-points, spin-polarised, 2 steps): 49 s on 16 vCPUs (AMD EPYC).", "PBEsol+U single point with band energies, 3 runs (18 atoms, 175 k-points, spin-polarised): from 34 s (bands at 31 k-points) to 53 s (bands at 157 k-points) on 16 vCPUs (AMD EPYC), summing to 2.0 min.", "PBEsol+U DFPT permittivity and Born charges with their ground state (18 atoms, 72 k-points, 288-point k-mesh for the field's response in a reduced basis, spin-polarised): 21 min on 16 vCPUs (AMD EPYC).", "phono3py and FourPhonon, phonon Boltzmann transport with three-phonon scattering and randomly sampled four-phonon processes, after a fit of force constants to given forces (18 atoms, 441 three-phonon q-points): 40 min on 32 vCPUs (AMD EPYC).", "Together these used 176 vCPU-hours."]}}